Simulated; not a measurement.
{"formula": "YOs2", "space_group": "P6_3/mmc", "property": "a structure, formation energy and energy above competing phases from up to four learned potentials", "method": {"name": "a look by learned potentials, starting from the crystal as relaxed in r²SCAN", "program": "UPET 0.3.1; MACE 0.3.16; ASE 3.30", "run_in": "the learned potential PET-MAD", "as_run": ["Learned potentials relaxed the crystal again, with its symmetry kept, so the structure and all values here come from their relaxations and not from DFT's. They give no moments and no gap. This is PET-MAD's structure."], "in_general": "Up to four learned potentials, and not DFT, relax the crystal, its elements and its likeliest competing phases: PET-MAD 1.6 and PET-OMATPES, which learned r²SCAN, and PET-OMat and MACE-MPA-0, which learned PBE. The first that suits it gives the values. None has dispersion or tells magnetic orders apart. For nine in ten dense, nonmagnetic crystals, volume was within 1% of r²SCAN's, and energy above competing phases within 25 meV per atom. ASE relaxes each structure, and our own scripts compare their energies. A gas is taken as a solid, with a fixed correction to r²SCAN's gas in the potentials that learned that functional."}, "notes": ["potential | learned from | space group | volume (Å³ per atom) | formation energy (eV per atom) | height above the lowest mixture (meV per atom) | height above the formula's lowest other listed structure (meV per atom)", "Fixed settings of the potentials' relaxations of a crystal and its competing phases, unless a run says otherwise: BFGS moves the atoms and the cell together, in steps of up to 0.15 Å, until the forces are under 0.003 eV/Å or ten energies in a row lie within 0.04 meV per atom. It stops after 300 steps, or fewer in a cell of over 20 atoms, and has then settled only if its energy moved by under 2 meV per atom in the last fifth of those steps."], "structure": {"cell": {"a": 5.27, "c": 8.915}, "sites": [["Y", "4f", "1/3", "2/3", 0.0657], ["Os", "2a", 0, 0, 0], ["Os", "6h", 0.8289, 0.6578, 0.25]], "relaxed_in": "r²SCAN", "starting_structure": "a calculated one from the Materials Project"}, "values": {"volume_in_a_learned_potential_at_its_own_relaxed_structure_in_Å³_per_atom": 17.9, "formation_energy_in_a_learned_potential_at_its_own_relaxed_structures_in_eV_per_atom": -0.347, "energy_above_competing_phases_in_a_learned_potential_at_its_own_relaxed_structures_in_meV_per_atom": -228}, "notes_on_the_results": {"notes": ["Learned potentials relaxed the crystal again, with its symmetry kept, so the structure and all values here come from their relaxations and not from DFT's. They give no moments and no gap. This is PET-MAD's structure.", "Relaxed YOs₂: space group P6_3/mmc, 12 atoms in the primitive cell, 17.90 Å³ per atom, 14.52 g/cm³", "{\"group\": \"P6_3/mmc\", \"cell\": {\"a\": 5.304, \"c\": 8.815}, \"sites\": [[\"Y\", \"4f\", \"1/3\", \"2/3\", 0.0649], [\"Os\", \"2a\", 0, 0, 0], [\"Os\", \"6h\", 0.8288, 0.6576, 0.25]]}", "Neighbours: Y has 12 Os (6 at 3.11, 3 at 3.12 and 3 at 3.15 Å) and 4 Y (1 at 3.26 and 3 at 3.27 Å). Os1 has 6 Os at 2.71 Å and 6 Y at 3.12 Å [icosahedron]. Os2 has 6 Os (2 at 2.58, 2 at 2.71 and 2 at 2.72 Å) and 6 Y (4 at 3.11 and 2 at 3.15 Å) [icosahedron].", "PET-MAD | r²SCAN | P6_3/mmc | 17.90 | −0.347 | −228 | −35", "PET-OMATPES | r²SCAN | P6_3/mmc | 17.95 | −0.374 | −237 | −50", "PET-OMat | PBE | P6_3/mmc | 18.16 | −0.319 | −192 | −32", "MACE-MPA-0 | PBE | P6_3/mmc | 18.18 | −0.302 | −184 | −41", "Each potential's energies are on its own scale. It relaxed the elements too, and the listed phases that were likeliest to compete: 3 compounds of other formulas and one other structure of this formula. In PET-MAD the energy above these competing phases is −228 meV per atom, which is the height above the mixture.", "In each potential, the lowest mixture is 53% elemental Os (space group P6_3/mmc) and 47% Y₅Os₂ (structure by analogy, space group C2/c), by atoms. In each potential, the formula's lowest other listed structure is YOs₂ (structure by analogy, space group Fd-3m).", "Relaxing the crystal took 8 steps in PET-MAD, 9 steps in PET-OMATPES (from PET-MAD's result), 8 steps in PET-OMat and 8 steps in MACE-MPA-0."]}, "run_times": {"this_calculation": ["The learned potentials MACE-MPA-0, PET-MAD, PET-OMat and PET-OMATPES, relaxation in each, 9 runs: from 20 s (2 atoms) to 40 s (16 atoms) on 4 vCPUs (AMD EPYC), summing to 4.5 min."]}}